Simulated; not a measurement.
{"material": "amorphous SiO₂/largely crystalline HfO₂ with an oxide layer of 75% Y and 25% B", "family": "dipole layers between amorphous silica and largely crystalline hafnia", "design": {"dopant": "Y", "codopant": "B", "share": 25}, "added_cations_1e14_per_cm2": {"B": 1.81, "Y": 5.44}, "method": "Learned potentials made this structure. NEP89 quenched the two films, and PET-MAD relaxed them, and then, with every mass set to 25 u, melted the middle of the stack at 5000 K, held it at 3200 K for 4.5 ps, cooled it to 1400 K in 9 ps and then to 100 K, and relaxed it. r²SCAN at 500 eV (PAW, Γ point, dipole correction) then relaxed it for up to 12 steps, towards 0.12 eV/Å. Atoms tagged 0 stayed where the potentials put them, and those tagged 2 moved as one body. The undoped stacks' and crystalline oxides' values were calculated beforehand in the DFT code, with the same PAW files. A threshold shift is the vacuum step of a blank, which is the same stack with a layer of HfO₂, less this stack's.", "check_against_measurements": "This method missed its check: for six elements, differences between mean shifts were 0.32 V off, where 0.25 was allowed and predicting no change gives 0.44. That supports a large change's direction, and not its size. The other quantities are unchecked. No measured shift was compared for B. Measured with Y alone, in other stacks: −0.14 V for 0.1 nm of its oxide, and −0.22 V for 0.7 nm (Zheng et al., IEEE Transactions on Electron Devices, 2022).", "limits": "There is no silicon channel, gate metal or fixed charge, and the layer was put at the interface by hand. The potentials have no explicit long-range electrostatics. PET-MAD's energies favour large dipoles more than r²SCAN's do, so it probably exaggerates differences between layers. The slab's free faces can set its gap. The melt's height is fixed by an assumed volume for each oxide, which the added thickness mostly repeats.", "note": "This is one small glass. Its step scatters from glass to glass by 0.6 to 1.2 V, depending on the layer, so only the mean of many is a prediction. A state's shares are as the DFT code divides it among the atoms, and another division would give other shares.", "zero_of_the_shifts": "The blank only adds HfO₂ to HfO₂, which should shift nothing, yet its vacuum step lies 0.26 ± 0.05 V from that of the stack with no layer, for an unknown cause. So the zero of these shifts is unsure by about that much, and those from the blank were mostly more negative than the measured ones.", "threshold_shift_of_all_cells_V": {"mean": -0.289, "standard_error": 0.069, "cells": 127, "mean_from_the_stack_with_no_layer": -0.021}, "r2SCAN": {"vacuum_step_hafnia_less_silica_eV": -1.732, "slab_gap_eV": 3.535, "highest_filled_state_shares": {"O": 0.95, "Si": 0.02, "Hf": 0.0, "Y": 0.02, "B": 0.0}, "lowest_empty_state_shares": {"O": 0.4, "Si": 0.0, "Hf": 0.6, "Y": 0.0, "B": 0.0}, "threshold_shift_V": 0.212, "largest_force_left_eV_per_angstrom": 0.097, "dopants": {"B": {"effective_coordination_number": 2.92, "oxygen_bond_angstrom": 1.378, "share_of_its_oxygens_on_Si": 0.4, "share_of_its_oxygens_on_Hf": 0.2}, "Y": {"effective_coordination_number": 5.47, "oxygen_bond_angstrom": 2.276, "share_of_its_oxygens_on_Si": 0.56, "share_of_its_oxygens_on_Hf": 0.5}}, "Si_O_Si_bridges": 40, "oxygens_on_one_Si": 16, "O_O_bonds": 0}, "structure_from_the_learned_potentials": {"cell_angstrom": [10.5, 10.5, 29.0], "elements": "O Si O Si O O O Si O O Si Si O O Si Si O Si O Si O O O O O O Si O O Si Si O Si O O O O O O O O O Si O Si Si Si Si O O O O O O O O Si Si O O O O Si Si O O Si O O O O Si O O Hf O Hf O O O O O O O Hf Hf O Hf O O O O O O O O O O O Hf O Hf O O O Hf Hf O Hf O Hf O O O O Hf O O O O O Hf Hf Hf O Hf O Hf O O O O O Hf Hf O Hf Hf Hf O Hf O Hf O O O Y O Y O O O O O B O Y O Y B Y Y O O", "tags": "10011010111001110001011000111001110010000001100101111000100010110011111012112111111111122212211122222221211122212221212122211111222121122221112211111111111111111111", "positions_angstrom": [[6.805, 1.856, 12.149], [8.084, 5.656, 6.522], [2.458, 1.23, 7.718], [0.307, 0.046, 11.923], [4.053, 5.742, 9.744], [4.621, 7.228, 5.427], [2.726, 3.279, 9.696], [8.967, 0.831, 7.107], [3.206, 6.818, 16.418], [6.265, 8.356, 10.722], [3.615, 4.37, 10.536], [7.81, 8.662, 6.724], [7.625, 8.585, 8.357], [8.209, 6.777, 10.586], [2.479, 8.274, 16.225], [6.751, 9.343, 9.53], [8.011, 5.58, 8.151], [2.859, 3.557, 5.689], [8.404, 7.239, 6.195], [2.68, 2.947, 15.686], [5.014, 1.647, 7.165], [0.581, 4.139, 11.224], [9.988, 0.998, 12.911], [6.356, 9.006, 6.092], [0.539, 3.223, 7.887], [4.599, 8.04, 7.891], [7.462, 1.58, 10.658], [8.958, 4.48, 10.038], [5.948, 6.231, 12.325], [5.016, 5.669, 5.841], [3.93, 6.607, 8.317], [7.56, 0.015, 10.314], [1.224, 7.364, 9.192], [0.901, 7.881, 15.803], [9.648, 1.973, 6.158], [4.716, 5.544, 7.419], [0.988, 0.769, 10.523], [10.43, 6.488, 8.875], [6.643, 5.344, 5.757], [5.637, 10.237, 8.68], [2.336, 6.854, 8.075], [2.965, 3.714, 7.301], [6.07, 1.26, 8.312], [8.951, 2.169, 10.711], [7.025, 7.204, 11.642], [10.417, 3.417, 6.368], [4.815, 8.59, 6.361], [1.268, 5.545, 11.742], [9.85, 0.458, 8.401], [9.878, 9.578, 10.915], [5.342, 3.09, 13.86], [2.102, 1.932, 14.612], [2.838, 4.987, 11.897], [3.967, 4.629, 5.094], [7.546, 1.38, 7.665], [0.984, 8.976, 8.966], [5.227, 2.351, 12.385], [3.644, 0.997, 6.576], [3.87, 9.921, 6.146], [9.304, 4.615, 6.137], [4.802, 3.623, 11.406], [1.226, 3.705, 5.386], [8.95, 5.936, 9.408], [9.523, 3.625, 11.259], [8.76, 9.914, 6.319], [3.258, 1.998, 5.33], [0.14, 10.211, 9.592], [4.284, 1.105, 12.353], [6.285, 2.158, 9.654], [4.05, 2.397, 16.456], [1.42, 9.735, 12.717], [2.073, 2.758, 8.253], [8.046, 5.396, 19.53], [3.247, 9.185, 22.084], [9.88, 6.166, 19.861], [1.53, 3.0, 16.918], [1.495, 8.07, 22.369], [9.296, 0.154, 19.01], [7.987, 7.576, 12.981], [8.078, 3.397, 15.38], [9.608, 9.137, 16.856], [2.23, 8.976, 17.714], [1.253, 5.365, 19.818], [8.453, 2.752, 20.372], [3.209, 5.293, 20.075], [3.274, 8.815, 19.512], [6.211, 7.031, 17.738], [10.246, 0.157, 23.472], [8.494, 4.255, 23.898], [4.993, 4.254, 23.906], [1.542, 2.743, 20.254], [8.497, 1.449, 23.847], [1.497, 9.509, 23.896], [6.707, 1.099, 15.964], [4.199, 0.158, 19.246], [1.25, 0.554, 18.886], [10.244, 9.185, 22.083], [8.494, 9.507, 23.898], [4.995, 6.698, 23.849], [3.246, 5.405, 23.474], [10.242, 1.408, 21.888], [3.247, 0.154, 23.475], [1.492, 6.699, 23.841], [8.62, 7.835, 20.238], [1.491, 1.45, 23.845], [10.273, 1.853, 19.719], [0.246, 9.254, 18.649], [3.435, 6.904, 18.954], [6.745, 0.155, 23.474], [3.248, 3.935, 22.083], [8.493, 2.819, 22.372], [3.349, 4.398, 18.293], [6.741, 3.936, 22.085], [3.247, 1.408, 21.892], [4.996, 9.506, 23.902], [6.073, 3.038, 15.884], [6.74, 6.659, 21.892], [9.764, 3.201, 18.314], [6.743, 9.186, 22.082], [6.88, 9.513, 18.72], [10.245, 6.657, 21.888], [8.494, 8.07, 22.372], [6.744, 5.404, 23.476], [7.917, 0.204, 17.34], [5.416, 5.396, 19.782], [9.932, 3.032, 16.432], [3.264, 9.202, 15.244], [4.866, 5.691, 17.377], [1.498, 4.257, 23.898], [3.246, 6.658, 21.891], [4.998, 1.449, 23.85], [5.114, 8.319, 20.325], [8.496, 6.696, 23.842], [6.773, 3.687, 19.541], [6.735, 7.164, 19.604], [10.246, 3.933, 22.083], [4.995, 8.068, 22.373], [1.497, 2.819, 22.371], [10.246, 5.405, 23.471], [5.488, 5.128, 15.552], [6.067, 0.405, 19.895], [5.111, 2.614, 20.22], [4.994, 2.818, 22.375], [6.744, 1.41, 21.891], [10.32, 4.946, 15.883], [6.956, 1.587, 18.609], [2.932, 0.195, 13.748], [2.831, 4.481, 15.203], [1.512, 5.49, 17.132], [0.564, 6.014, 13.075], [8.927, 3.871, 12.73], [1.536, 6.806, 10.7], [9.352, 1.153, 16.157], [0.026, 7.113, 18.295], [10.082, 8.312, 15.874], [9.227, 7.796, 14.899], [9.262, 5.535, 14.071], [6.155, 3.978, 17.675], [8.293, 1.342, 14.069], [8.33, 8.468, 13.991], [4.489, 5.171, 13.626], [3.016, 2.039, 18.696], [1.436, 8.503, 20.251], [7.926, 9.698, 14.172]]}, "structure_after_r2SCAN": {"cell_angstrom": [10.5, 10.5, 29.0], "elements": "O Si O Si O O O Si O O Si Si O O Si Si O Si O Si O O O O O O Si O O Si Si O Si O O O O O O O O O Si O Si Si Si Si O O O O O O O O Si Si O O O O Si Si O O Si O O O O Si O O Hf O Hf O O O O O O O Hf Hf O Hf O O O O O O O O O O O Hf O Hf O O O Hf Hf O Hf O Hf O O O O Hf O O O O O Hf Hf Hf O Hf O Hf O O O O O Hf Hf O Hf Hf Hf O Hf O Hf O O O Y O Y O O O O O B O Y O Y B Y Y O O", "tags": "10011010111001110001011000111001110010000001100101111000100010110011111012112111111111122212211122222221211122212221212122211111222121122221112211111111111111111111", "positions_angstrom": [[7.017, 2.077, 12.044], [8.084, 5.656, 6.522], [2.458, 1.23, 7.718], [0.549, 0.258, 11.813], [4.08, 5.801, 9.746], [4.621, 7.228, 5.427], [2.783, 3.294, 9.681], [8.967, 0.831, 7.107], [3.563, 7.317, 16.156], [6.296, 8.509, 10.756], [3.652, 4.411, 10.494], [7.81, 8.662, 6.724], [7.625, 8.585, 8.357], [8.362, 7.116, 10.496], [2.844, 8.771, 15.959], [6.796, 9.414, 9.512], [8.011, 5.58, 8.151], [2.859, 3.557, 5.689], [8.404, 7.239, 6.195], [2.982, 3.406, 15.507], [5.014, 1.647, 7.165], [0.616, 4.247, 11.012], [10.406, 1.377, 12.74], [6.356, 9.006, 6.092], [0.539, 3.223, 7.887], [4.599, 8.04, 7.891], [7.565, 1.685, 10.54], [8.778, 4.721, 10.268], [6.31, 6.34, 12.283], [5.016, 5.669, 5.841], [3.93, 6.607, 8.317], [7.643, 0.108, 10.235], [1.227, 7.379, 9.162], [1.289, 8.338, 15.51], [9.648, 1.973, 6.158], [4.716, 5.544, 7.419], [1.172, 0.854, 10.328], [10.43, 6.488, 8.875], [6.643, 5.344, 5.757], [5.637, 10.237, 8.68], [2.336, 6.854, 8.075], [2.965, 3.714, 7.301], [6.07, 1.26, 8.312], [9.052, 2.304, 10.54], [7.226, 7.459, 11.616], [10.417, 3.417, 6.368], [4.815, 8.59, 6.361], [1.31, 5.601, 11.643], [9.85, 0.458, 8.401], [9.997, 9.792, 10.952], [5.592, 3.385, 13.728], [2.448, 2.384, 14.427], [2.859, 5.01, 11.847], [3.967, 4.629, 5.094], [7.546, 1.38, 7.665], [0.984, 8.976, 8.966], [5.458, 2.59, 12.293], [3.644, 0.997, 6.576], [3.87, 9.921, 6.146], [9.304, 4.615, 6.137], [4.945, 3.831, 11.323], [1.226, 3.705, 5.386], [8.927, 6.051, 9.406], [9.585, 3.723, 11.214], [8.76, 9.914, 6.319], [3.258, 1.998, 5.33], [0.219, 10.268, 9.551], [4.535, 1.336, 12.2], [6.306, 2.212, 9.611], [4.348, 2.909, 16.314], [1.651, 9.92, 12.587], [2.073, 2.758, 8.253], [8.41, 6.033, 19.243], [3.622, 9.843, 21.775], [10.262, 6.774, 19.568], [1.83, 3.52, 16.714], [1.87, 8.729, 22.06], [9.682, 0.758, 18.653], [8.13, 7.956, 12.93], [8.349, 3.959, 15.255], [10.036, 9.664, 16.536], [2.574, 9.54, 17.406], [1.637, 5.997, 19.602], [8.799, 3.338, 20.076], [3.587, 5.97, 19.78], [3.638, 9.461, 19.203], [6.622, 7.587, 17.405], [10.62, 0.816, 23.163], [8.869, 4.914, 23.589], [5.368, 4.913, 23.596], [1.877, 3.364, 19.967], [8.872, 2.108, 23.538], [1.872, 10.168, 23.587], [7.056, 1.57, 15.65], [4.616, 0.772, 18.945], [1.668, 1.091, 18.706], [10.619, 9.844, 21.774], [8.868, 10.166, 23.589], [5.369, 7.356, 23.539], [3.621, 6.063, 23.165], [10.617, 2.066, 21.578], [3.622, 0.813, 23.166], [1.867, 7.358, 23.532], [9.034, 8.481, 19.919], [1.866, 2.109, 23.535], [10.641, 2.428, 19.44], [0.617, 9.829, 18.36], [3.844, 7.561, 18.659], [7.12, 0.814, 23.165], [3.622, 4.594, 21.774], [8.868, 3.478, 22.063], [3.697, 5.025, 18.02], [7.116, 4.595, 21.776], [3.622, 2.067, 21.583], [5.37, 10.165, 23.592], [6.37, 3.484, 15.72], [7.114, 7.317, 21.583], [10.137, 3.858, 18.109], [7.117, 9.845, 21.773], [7.272, 10.059, 18.466], [10.619, 7.316, 21.579], [8.868, 8.729, 22.063], [7.118, 6.063, 23.167], [8.284, 0.692, 16.996], [5.795, 6.037, 19.488], [10.232, 3.594, 16.243], [3.681, 9.68, 15.004], [5.236, 6.258, 17.097], [1.872, 4.916, 23.589], [3.621, 7.317, 21.581], [5.373, 2.108, 23.541], [5.486, 8.956, 20.025], [8.871, 7.355, 23.533], [7.154, 4.355, 19.272], [7.117, 7.836, 19.269], [10.621, 4.592, 21.774], [5.37, 8.727, 22.064], [1.871, 3.478, 22.062], [10.621, 6.064, 23.162], [5.764, 5.544, 15.28], [6.478, 1.027, 19.584], [5.494, 3.242, 19.923], [5.369, 3.477, 22.066], [7.118, 2.069, 21.581], [10.58, 5.464, 15.645], [7.332, 2.143, 18.243], [3.094, 0.577, 13.539], [3.099, 4.939, 14.997], [1.845, 6.001, 16.796], [0.528, 6.089, 12.913], [9.129, 3.88, 12.753], [1.613, 6.879, 10.655], [9.699, 1.709, 15.911], [0.409, 7.678, 17.993], [10.462, 8.753, 15.603], [9.57, 8.17, 14.704], [9.235, 5.818, 13.965], [6.49, 4.555, 17.433], [8.658, 1.82, 13.84], [8.639, 8.868, 13.863], [4.688, 5.439, 13.406], [3.41, 2.64, 18.516], [1.811, 9.083, 19.954], [8.334, 10.13, 14.046]]}, "run_times": ["melt and quench of 2 cells with the learned potential PET-MAD, 64 runs (164 atoms): 1,966 to 5,581 s each on 4 vCPUs (AMD EPYC, Intel Xeon).", "r²SCAN relaxation, 127 runs (164 atoms): 121 to 955 s each on 16 vCPUs (AMD EPYC, Intel Xeon).", "HSE06 single point, 4 runs (164 atoms): 541 to 671 s each on 16 vCPUs (AMD EPYC)."]}